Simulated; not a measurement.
{"formula": "SrAg3Al2", "space_group": "Cmcm", "property": "Bader charges", "method": {"name": "r²SCAN, with Bader's analysis of the density", "program": "our DFT code", "known_error": "In our tests on over 100 crystals, our DFT code's and VASP's mean charges of an element differed by 0.01 e in the median, and by about 0.3 e at most, in perchlorates, where our DFT code's match a calculation with all the electrons."}, "notes": ["Sites are numbered by element in the order of the structure's list, and are given only where an element's atoms differ by 0.05 e or more.", "A Bader charge is not an oxidation state: in a salt it's usually smaller, and in an alloy it also counts how the atoms share the space.", "Our own script averages the atoms' charges, and gives any maximum of the density on a bond between two like atoms of a non-metal or metalloid to those atoms.", "Electrons between the atoms, as in an electride, count as an atom's unless the density has a maximum there."], "structure": {"cell": {"a": 10.664, "b": 8.827, "c": 5.462}, "sites": [["Sr", "4c", 0, 0.1828, 0.25], ["Ag", "4c", 0, 0.5586, 0.25], ["Ag", "8g", 0.1954, 0.7722, 0.25], ["Al", "8e", 0.2862, 0, 0]], "relaxed_in": "r²SCAN", "starting_structure": "a calculated one from the Open Quantum Materials Database"}, "values": {"mean_charges_e": {"Sr": 1.42, "Ag": -1.16, "Al": 1.03}, "charges_of_unlike_sites_e": {"Ag1": -0.98, "Ag2": -1.25}, "mean_basin_volumes_Å3": {"Sr": 21.2, "Ag": 27.0, "Al": 13.1}}, "ground_state": {"method": "r²SCAN", "program": "our DFT code", "energy_above_hull_meV_per_atom": 1, "magnetic_order": "none"}, "run_times": {"this_property": ["Our DFT code, r²SCAN single point with Bader charges (12 atoms, 360 k-points): 18 s on 16 vCPUs (AMD EPYC)."]}}